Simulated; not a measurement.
{"formula": "Rb2HgSnBr6", "space_group": "R-3", "property": "refractive index and optical absorption", "method": {"name": "r²SCAN+rVV10 by independent particles, moved to HSE06's gap, without excitons, local fields, phonons or spin–orbit coupling", "program": "dft", "known_error": "In our tests on 54 crystals with direct gaps over 1.2 eV, it missed the refractive index measured below the gap by 3% on average, while Abbe numbers were about a quarter too high, and absorption near the edge was often only half the measured."}, "notes": ["The onsets share the error of HSE06's gap. In our tests on 31 oxides and halides of Zn, Cd, Ga, In, Ge, Sn or Sb, HSE06's gap was nearly always narrower than the measured one, by 0.55 eV on average.", "Coordinates of k are in the reciprocal axes of the conventional cell."], "caution": "The crystal's structure or ground state is in some doubt; see the notes after the results.", "structure": {"cell": {"a": 8.012, "c": 18.754}, "sites": [["Rb", "6c", 0, 0, 0.246], ["Hg", "3a", 0, 0, 0], ["Sn", "3b", 0, 0, 0.5], ["Br", "18f", 0.0069, 0.4335, 0.7494]], "relaxed_in": "r²SCAN+rVV10", "starting_structure": "a calculated one from the Open Quantum Materials Database"}, "values": {"refractive_index_at_long_wavelengths": 2.34, "electronic_permittivity": 5.48, "refractive_index_at_589_nm": 1.56, "refractive_index_at_589_nm_by_polarisation": {"across c": 1.53, "along c": 1.63}, "birefringence_at_long_wavelengths": 0.065, "birefringence_at_589_nm": 0.107, "abbe_number": null, "onset_of_direct_absorption_at_1_per_μm_eV": 1.84, "onset_above_band_gap_eV": 0.79, "onset_of_direct_absorption_at_10_per_μm_eV": 1.84, "direct_absorption_at_589_nm_per_μm": 37, "efficiency_of_an_ideal_solar_cell_0.5_μm_thick_by_direct_absorption_percent": 12.6}, "ground_state": {"method": "r²SCAN+rVV10", "program": "dft", "energy_above_hull_meV_per_atom": 53, "magnetic_order": "none"}, "notes_on_the_results": {"notes": ["Every transition is moved up by 0.47 eV, which makes the least direct gap 1.84 eV, as in HSE06. The band gap in HSE06 is 1.05 eV, and without phonons nothing is absorbed between the two.", "The transition across r²SCAN+rVV10's least direct gap, at a point near k = (0.38, 0.14, 0.82), is allowed: its Kane energy 2|p|²/m is 2.33 eV, as a mean over polarisations (3.1 across c and 0.75 along c).", "Up to 9 eV, the mean ε₂, smoothed by 0.1 eV, has peaks of 11 at 1.9 eV, 4.0 at 4.4 eV, 3.8 at 5.6 eV and 5.1 at 8.7 eV.", "Light of 589 nm lies above the direct gap, so the index there is the real part of a complex one, which we haven't tested and which can change fast with the wavelength. The mean index doesn't rise from 656 nm to 486, where it is 4.36 and 1.54, so it has no Abbe number.", "Sunlight (AM1.5G) offers 45.6 mA/cm² above the band gap of 1.05 eV, of which a film 500 nm thick on a mirror, with no reflection at its front, absorbs 18.5 by direct transitions. With only the radiative loss of a perfect absorber with that gap, a film's efficiency would be 12.6%. With so indirect a gap a real film also absorbs with a phonon's help, as silicon does, and could be far more efficient.", "The remaining notes are on the crystal's structure and ground state.", "At its size, the gap in r²SCAN+rVV10 is typically 20 to 40% too narrow, by our tests, and can be under half the real one."]}, "run_times": {"this_property": ["HSE06 single point with band energies (10 atoms, 50 k-points, bands at 3 k-points): 42 s on 16 vCPUs (Intel Xeon).", "r²SCAN+rVV10 single point with independent-particle optics (10 atoms, 98 k-points, 107 bands, k·p interpolation between the k-points): 68 s on 4 vCPUs (Intel Xeon).", "r²SCAN+rVV10 single point with independent-particle optics (10 atoms, 98 k-points, 1 k-point for the optics, 18 empty bands): 47 s on 4 vCPUs (Intel Xeon).", "Together these used 19 vCPU-minutes."]}}